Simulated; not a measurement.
{"formula": "Rh2TiSn", "space_group": "I4/mmm", "property": "relaxed structure and ground state", "method": {"name": "BLYP", "program": "dft", "in_general": "The crystal is relaxed with density functional theory in a plane-wave PAW code, using BLYP, a GGA functional, with spin. DFT starts from a learned potential's guess (PET-MAD or PET-OMat) where that lies near the starting structure, and from the starting structure too where the guess goes far. A few collinear magnetic orders are tried wherever a moment survives, and the relaxation keeps the starting symmetry unless such an order lowers it. All this is at 0 K, for perfectly ordered crystals, without zero-point energy, spin–orbit coupling, a Hubbard U or long-range dispersion forces."}, "values": {"volume_Å3_per_atom": 16.61, "density_g_per_cm3": 9.3, "formation_energy_eV_per_atom": -0.598, "band_gap_eV": 0.0, "magnetic_order": "none"}, "structure": {"cell": {"a": 4.218, "c": 7.472}, "sites": [["Rh", "4d", 0, 0.5, 0.25], ["Ti", "2a", 0, 0, 0], ["Sn", "2b", 0, 0, 0.5]], "relaxed_in": "BLYP", "starting_structure": "a calculated one from the Open Quantum Materials Database", "before_relaxation": {"space_group": "I4/mmm", "cell": {"a": 4.146, "c": 7.364}, "sites": [["Rh", "4d", 0, 0.5, 0.25], ["Ti", "2a", 0, 0, 0], ["Sn", "2b", 0, 0, 0.5]]}}, "notes_on_the_results": {"notes": ["Relaxed Rh₂TiSn: space group I4/mmm, 4 atoms in the primitive cell, 16.61 Å³ per atom, 9.30 g/cm³", "Neighbours: Rh has 4 Ti at 2.82 Å, 4 Sn at 2.82 Å and 4 Rh at 2.98 Å [cuboctahedron]. Ti has 8 Rh at 2.82 Å and 4 Sn at 2.98 Å [cuboctahedron]. Sn has 8 Rh at 2.82 Å and 4 Ti at 2.98 Å [cuboctahedron].", "Formation energy: −0.598 eV per atom, from fcc Rh (space group Fm-3m), hcp Ti (space group P6_3/mmc) and grey Sn (space group Fd-3m).", "Magnetism: no moments. No lower state came from starting with parallel or opposed spins.", "Band gap (BLYP): none, so it is a metal. The density of states at the Fermi level, averaged over about 0.1 eV, is 0.59 per eV per atom."]}, "run_times": {"this_calculation": ["The learned potential PET-MAD, first guess at the structure, which DFT may not use (4 atoms): 10 s on 4 vCPUs (Intel Xeon).", "BLYP single point, 8 runs: from 5 s (4 atoms, 144 k-points, spin-polarised) to 15 s (8 atoms, 300 k-points, spin-polarised, light settings) on 4 vCPUs (Intel Xeon), summing to 65 s.", "BLYP relaxation (4 atoms, 600 k-points, 5 steps): 8 s on 4 vCPUs (Intel Xeon).", "BLYP relaxation (4 atoms, 3,456 k-points, 4 steps): 5 s on 16 vCPUs (AMD EPYC).", "BLYP single point with band energies (4 atoms, 800 k-points, bands at 301 k-points): 9 s on 4 vCPUs (Intel Xeon).", "Together these used 7.5 vCPU-minutes."]}}